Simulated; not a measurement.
{"formula": "BiInS3", "space_group": "Pnma", "property": "point defect", "of": {"defect": "S vacancy", "site": ["S", "4c", 0.4965, 0.25, 0.1153]}, "method": {"name": "DD-RSH-CAM supercell at one k-point, with the atoms held where r²SCAN+rVV10 left them after a search in PBEsol, and corrected for its size", "program": "VASP 6.6.1, with our DFT code for the band gap and the permittivities, and pydefect 0.10.1 for the correction", "known_error": "Seven anion vacancies' levels were 0.2 eV from measured ones on average."}, "notes": ["Charges from +2 to 0 were calculated, in a supercell of 60 atoms whose images lie 10.1 Å apart. There, at one mean-value k-point, away from Γ, VASP relaxed nine defect structures with PBEsol, and then, with r²SCAN+rVV10, the best at each charge that the defect held. A relaxation stops, often at its first step in the second functional, once it is predicted to gain under 4 meV more in the first or 8 meV in the second, and that gain is counted. One that runs out of steps may have up to 50 meV left. The size correction (after Kumagai and Oba) uses a static permittivity of 18 to 35 by axis. Of three sites it is on the one that is lowest at a charge of +2, by 0.27 and 0.32 eV in PBEsol. Its other charges were started only there, and on another site its levels may differ.", "VASP then ran DD-RSH-CAM on four of the defect's structures and on the perfect cell, with the atoms held. Those are the states that were stable in r²SCAN or might become so, and the hybrid hasn't tested any other charge. The valence-band top is the perfect cell's highest level, moved by r²SCAN's step from its k-point to the true top, and the gap of 2.3 eV is DD-RSH-CAM's by our DFT code. These values leave out spin–orbit coupling, which narrows the ground state's gap by 0.32 eV. DD-RSH-CAM's share of exact exchange falls from 100% at short range to 11% at long range, which is the inverse of the crystal's electronic permittivity, and is half way between at 0.4 Å.", "The remaining notes are on the crystal's structure and ground state.", "Without spin–orbit coupling, the gap in r²SCAN+rVV10 of a compound of Pb, Bi or Po can be far wider than the real one, as it is in PbTe and Bi₂Te₃.", "With spin–orbit coupling a gap in r²SCAN+rVV10 is usually too narrow, so it needn't be nearer the real one than the gap without."], "caution": "Some of these results are doubtful; see the notes after them.", "structure": {"cell": {"a": 9.333, "b": 3.903, "c": 13.11}, "sites": [["Bi", "4c", 0.0166, 0.25, 0.155], ["In", "4c", 0.1571, 0.25, 0.5428], ["S", "4c", 0.1605, 0.25, 0.9776], ["S", "4c", 0.3053, 0.25, 0.7095], ["S", "4c", 0.4965, 0.25, 0.1153]], "relaxed_in": "r²SCAN+rVV10", "starting_structure": "a calculated one from the Alexandria database"}, "values": {"host_band_gap_eV": 2.29, "stable_charges": [2, 0], "further_charges_may_be_stable": true, "transition_levels": [{"charges": "+2/0", "above_valence_band_eV": 1.98, "below_conduction_band_eV": 0.3}]}, "ground_state": {"method": "r²SCAN+rVV10", "program": "our DFT code", "energy_above_hull_meV_per_atom": 0, "magnetic_order": "none"}, "notes_on_the_results": {"notes": ["As the Fermi level rises through the gap, the defect's charge seems to go from +2 to 0. (+2/0) lies 1.98 eV above the valence-band top and 0.30 eV below the conduction-band bottom. It takes more than one electron at once (negative U), and there the charge +1 lies 0.15 eV higher. No negative state was found to be stable in the gap.", "Counting from the valence-band top, the study from r²SCAN+rVV10's energies, in HSE06's gap of 2.2 eV, has (+2/0) at 1.78 eV. That puts (+2/0) 0.39 eV below HSE06's conduction-band bottom.", "At a charge of +2, its 3 nearest In (at first 2.56 to 2.60 Å away) move about 0.3 Å outwards, and its nearest Bi (at first 3.02 Å away) moves about 0.2 Å outwards. At a charge of 0, its 3 nearest In (at first 2.56 to 2.60 Å away) move by up to 0.2 Å outwards and 0.6 Å inwards, and its nearest Bi (at first 3.02 Å away) moves about 0.15 Å outwards.", "No run was made at a negative charge, since the search stops where PBEsol shows no level of the defect's own for more electrons, so such a state isn't ruled out.", "The study in r²SCAN has these doubts, which the hybrid hasn't tested. A separate search, for the crystal's doping limits, found this defect lower, with a formation energy at the valence-band top of 3.33 eV at a charge of −1 and 5.32 eV at −2, though perhaps on another site. So a stable charge or a level may be missing or wrong here.", "The remaining notes are on the crystal's structure and ground state.", "Learned potentials relaxed some other structures of this formula and put them higher, and DFT didn't calculate them, so one may still be lower."]}, "run_times": {"this_property": ["Our DFT code, r²SCAN DFPT permittivity and Born charges with their ground state (20 atoms, 36 k-points, further k-points of its own for the field's response): 36 s on 16 vCPUs (AMD EPYC).", "Our DFT code, RPA@r²SCAN dielectric matrix at one q-point with its ground state (20 atoms, 2 k-points, 1,992 empty bands, 150 eV screening cutoff): 96 s on 16 vCPUs (AMD EPYC).", "Our DFT code, DD-RSH-CAM single point (20 atoms, 24 k-points): 79 s on 32 vCPUs (AMD EPYC).", "Our DFT code, DD-RSH-CAM's screened stand-in single point with band energies (20 atoms, 24 k-points, bands at 3 k-points): 2.1 min on 32 vCPUs (AMD EPYC).", "Our DFT code, r²SCAN single point, 2 runs (20 atoms): 10 s (20 k-points) and 20 s (84 k-points) on 4 vCPUs (AMD EPYC).", "Our DFT code, r²SCAN single point with band energies, 2 runs (20 atoms, 20 k-points): 10 s (bands at 32 k-points) and 13 s (bands at 67 k-points) on 16 vCPUs (AMD EPYC).", "Our DFT code, r²SCAN single point with band energies, 3 runs (20 atoms): from 15 s (20 k-points, bands at 10 k-points) to 16 s (20 k-points, bands at 17 k-points) on 4 vCPUs (AMD EPYC), summing to 46 s.", "Our DFT code, HSE06 single point with band energies (20 atoms, 24 k-points, bands at 3 k-points): 90 s on 32 vCPUs (AMD EPYC).", "Our DFT code, r²SCAN DFPT Γ-point phonons, permittivity and Born charges with their ground state (20 atoms, 36 k-points, further k-points of its own for the field's response): 70 s on 16 vCPUs (AMD EPYC).", "pydefect, finite-size charge corrections, 15 runs: 2 to 6 s each on 4 vCPUs, summing to 44 s.", "Its runs, timed or not, include those on the perfect crystal, and the semilocal search for the defect's structures."]}}